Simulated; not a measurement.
{"formula": "Fe2InI8", "space_group": "Cm", "property": "band gap", "method": {"name": "HSE06, without phonons or spin–orbit coupling, but for the values that name the coupling", "program": "dft", "known_error": "In our tests on 44 magnetic insulators of 3d metals, HSE06 missed the measured gap, mostly an edge of absorption, by 0.7 eV on average, and was usually too wide."}, "notes": ["Whether the gap is direct is judged in the zone of the magnetic cell, which is twice as large as the crystal's primitive cell and folds its bands.", "That is with the moments along c, and is only an estimate, since a magnet's band edges may be other states in the two methods.", "The remaining notes are on the crystal's structure and ground state.", "r²SCAN+U+rVV10 can choose the wrong magnetic order, or give one to a crystal that really has none.", "With a U, an order of the d orbitals can distort a crystal far more than it really does."], "caution": "The crystal's structure or ground state is in some doubt; see the notes after the results.", "values": {"band_gap_eV": 1.42, "gap_type": "indirect", "least_direct_gap_eV": 1.46, "band_gap_with_spin_orbit_eV": 1.3, "sizes_of_the_largest_moments_within_atomic_spheres_μB": {"Fe": 3.85, "I": 0.16}}, "structure": {"cell": {"a": 14.697, "b": 8.438, "c": 6.91, "beta": 91.46}, "sites": [["Fe", "2a", 0, 0, 0], ["Fe", "2a", 0.3534, 0, 0.2208], ["In", "2a", 0.1724, 0, 0.6146], ["I", "2a", 0.0042, 0, 0.3834], ["I", "2a", 0.3555, 0, 0.8495], ["I", "2a", 0.5161, 0, 0.3347], ["I", "2a", 0.8338, 0, 0.8842], ["I", "4b", 0.0994, 0.2401, 0.8582], ["I", "4b", 0.2635, 0.2376, 0.3656]], "relaxed_in": "r²SCAN+U+rVV10 (U = 2.5 eV on Fe)", "starting_structure": "a calculated one from the Alexandria database"}, "ground_state": {"method": "r²SCAN+U+rVV10", "program": "dft", "energy_above_hull_meV_per_atom": 85, "band_gap_eV": 0.81, "band_gap_with_spin_orbit_eV": 0.69, "magnetic_order": "antiferromagnetic"}, "notes_on_the_results": {"notes": ["The gap with spin–orbit coupling is HSE06's, less the 0.12 eV that the coupling takes from the gap in r²SCAN+U+rVV10 on this structure.", "The remaining notes are on the crystal's structure and ground state.", "The crystal's relaxation began in space group C2/m with 11 atoms in the primitive cell, and didn't keep that symmetry.", "The ground state's band edges weren't searched for again with spin–orbit coupling, so its gap with that may be too wide."]}, "run_times": {"this_property": ["HSE06 single point with band energies (22 atoms, 12 k-points, bands at 8 k-points, spin-polarised): 4.1 min on 32 vCPUs (Intel Xeon)."]}}